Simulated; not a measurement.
{"formula": "MgRuGa2", "space_group": "Cmcm", "property": "Mössbauer parameters", "of": {"nucleus": "99Ru"}, "method": {"name": "r²SCAN", "program": "dft", "known_error": "In our tests its isomer shifts missed 11 measured ones by 0.06 mm/s on average, of a range of 1.9."}, "notes": ["The parameters are for atoms at rest. Velocities are for the γ ray of 89.4 keV. The coupling is eQVzz, for the excited level's tabulated quadrupole moment Q of +231 mb (Stone, IAEA, INDC(NDS)-0833, 2021).", "The isomer shift is against Ru metal, from the density at the nucleus by a straight line that is fitted to the measured shifts of 11 sites. Four of those are complex ions, which we calculated in salts of our own choice. We haven't compared this nucleus's calculated couplings with measured ones."], "structure": {"cell": {"a": 3.256, "b": 9.857, "c": 8.051}, "sites": [["Mg", "4c", 0, 0.0442, 0.25], ["Ru", "4c", 0, 0.7658, 0.25], ["Ga", "8f", 0, 0.3589, 0.0384]], "relaxed_in": "r²SCAN", "starting_structure": "a calculated one from the Alexandria database"}, "values": {"sites": {"Ru": {"isomer_shift_mm_per_s": -0.37, "quadrupole_coupling_mm_per_s": 0.14, "Vzz_1e21_V_per_m2": 1.84, "asymmetry": 0.47, "Vzz_axis": "along a"}}}, "ground_state": {"method": "r²SCAN", "program": "dft", "energy_above_hull_meV_per_atom": 72, "magnetic_order": "none"}, "notes_on_the_results": {"notes": ["By Löwdin's projections, Ru's d orbitals hold 7.73 electrons, and dxy + dx²−y² − (dxz + dyz)/2 − dz² is +0.12, with z along the axis of Vzz. These counts move charge from anions to cations, so they compare only between sites with like neighbours, and to about 0.03 electron. A positive imbalance makes Vzz more positive, but uneven p orbitals, which aren't counted, often outweigh it.", "The remaining notes are on the crystal's structure and ground state.", "The crystal lies 72 meV per atom above another structure of this formula, one built by analogy with a form of MgCoGa₂, in space group P2_1/c."]}, "run_times": {"this_property": ["r²SCAN single point with electric field gradients, 2 runs (8 atoms): 18 s (1,500 k-points) and 33 s (3,024 k-points) on 16 vCPUs (Intel Xeon).", "r²SCAN single point (8 atoms, 648 k-points): 32 s on 4 vCPUs (Intel Xeon).", "Together these used 16 vCPU-minutes."]}}